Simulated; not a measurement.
{"formula": "Y4CoSe2S", "space_group": "P2/m", "property": "electric field gradients and quadrupole couplings", "method": {"name": "r²SCAN", "program": "dft", "known_error": "In our tests on 74 crystals, none a known magnet or with a U, 83 quadrupole couplings lay typically 10% from the measured ones, but small ones can be far off, and in four salts with nearly degenerate d orbitals Fe's Mössbauer splittings were mostly 1.6 to 3 times too large."}, "notes": ["The gradients are for atoms at rest. Vzz is the tensor's principal value of largest size. A coupling is the size of eQVzz/h, for the isotope's tabulated quadrupole moment Q (Stone, IAEA, INDC(NDS)-0833, 2021). A site's number counts its element's sites in the structure's order.", "The gradients are those of the magnetic state, whose order, uneven filling of the orbitals or slight distortion can give a site a gradient or an asymmetry that the structure's symmetry forbids. Where it makes a site's atoms differ, the largest is given. An NQR line leaves out the hyperfine field of that order, which would split it.", "The remaining notes are on the crystal's structure and ground state.", "r²SCAN can give a metal moments that are too large, or that the real one lacks, and can choose the wrong order."], "caution": "Some of these results are doubtful; see the notes after them.", "structure": {"cell": {"a": 7.038, "b": 3.898, "c": 7.123, "beta": 107.66}, "sites": [["Y", "2m", 0.2382, 0, 0.7762], ["Y", "2n", 0.2369, 0.5, 0.2312], ["Co", "1a", 0, 0, 0], ["Se", "1f", 0, 0.5, 0.5], ["Se", "1g", 0.5, 0, 0.5], ["S", "1e", 0.5, 0.5, 0]], "relaxed_in": "r²SCAN", "starting_structure": "a calculated one from the Alexandria database"}, "values": {"sites": {"Y1": {"Vzz_1e21_V_per_m2": 1.99, "asymmetry": 0.72}, "Y2": {"Vzz_1e21_V_per_m2": 2.98, "asymmetry": 0.7}, "Co": {"Vzz_1e21_V_per_m2": 4.9, "asymmetry": 0.43, "Vzz_axis": "along b", "isotope": "59Co", "quadrupole_coupling_size_MHz": 49.8, "highest_NQR_line_MHz": 10.5}, "Se1": {"Vzz_1e21_V_per_m2": 4.32, "asymmetry": 0.41}, "Se2": {"Vzz_1e21_V_per_m2": 4.61, "asymmetry": 0.27}, "S": {"Vzz_1e21_V_per_m2": -1.43, "asymmetry": 1.0, "isotope": "33S", "quadrupole_coupling_size_MHz": 2.4, "highest_NQR_line_MHz": 1.38}}}, "ground_state": {"method": "r²SCAN", "program": "dft", "energy_above_hull_meV_per_atom": 55, "magnetic_order": "antiferromagnetic"}, "notes_on_the_results": {"notes": ["By Löwdin's projections, Co's d orbitals hold 7.88 electrons, and dxy + dx²−y² − (dxz + dyz)/2 − dz² is +0.17, with z along the axis of Vzz. These counts move charge from anions to cations, so they compare only between sites with like neighbours, and to about 0.03 electron. A positive imbalance makes Vzz more positive, but uneven p orbitals, which aren't counted, often outweigh it.", "At Y1, Y2, Se1, Se2 and S, a coarser mesh of k-points may change the gradient by up to a quarter, or by 0.04 × 10²¹ V/m² where it is small.", "Where the asymmetry is near 1, Vzz's sign and axis say little.", "The remaining notes are on the crystal's structure and ground state.", "Against the structure on which the magnetic orders were first compared, the lowest one's relaxation strains the crystal by up to 1.8% and shifts atoms by up to 0.13 Å."]}, "run_times": {"this_property": ["r²SCAN single point with electric field gradients, 2 runs (16 atoms, spin-polarised): 57 s (264 k-points) and 1.7 min (480 k-points) on 16 vCPUs (AMD EPYC).", "r²SCAN single point (16 atoms, 240 k-points, spin-polarised): 72 s on 16 vCPUs (AMD EPYC).", "Together these used 61 vCPU-minutes."]}}